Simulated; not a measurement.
{"formula": "Cs2Cu3ZrF12", "space_group": "P2_1/m", "property": "relaxed structure and formation energy", "method": {"name": "r²SCAN", "program": "dft", "known_error": "On oxides and halides in our tests, it missed measured formation enthalpies by 0.07 eV per atom and volumes by 1% on average. Its competing phases and elements may have used any of our builds. Put on one zero, their energies agreed within 0.13 meV per atom in nine of ten, but about one magnetic run in fifty ended in another state."}, "notes": ["A learned potential took the relaxation's first steps, and DFT finished it. No distortion of lower symmetry was looked for, except any that an order of spins or orbitals brings, so the crystal may be unstable against one.", "The hull is built from a list of measured and predicted phases of these elements, in the same method. Most of those were relaxed by a learned potential and then loosely by DFT, which in a few left the potential's cell as it was.", "In our tests the cohesive energies of 22 transition metals missed by 0.4 eV per atom on average, and a compound carries its elements' errors in proportion.", "A label such as Cs1 counts that element's sites, in the structure's order.", "The formation energy is relative to bcc Cs, fcc Cu, ω-Zr (lower in r²SCAN than its usual form) and F₂ molecules.", "r²SCAN can choose the wrong magnetic order, or give one to a crystal that really has none."], "caution": "Some of these results are doubtful; see the notes after them.", "values": {"formation_energy_eV_per_atom": -2.765, "energy_above_hull_meV_per_atom": 0, "cohesive_energy_eV_per_atom": 4.39, "band_gap_eV": 0.9, "gap_is_direct": false, "least_direct_gap_eV": 0.91, "density_g_per_cm3": 4.54, "volume_Å3_per_atom": 15.77, "magnetic_order": "ferrimagnetic", "kind_of_order_is_decided_in_this_method": false, "net_moment_μB_per_formula_unit": 1.0, "dimensions_of_bonding": 3, "is_polar": false, "nearest_neighbours_Å": {"Cu–F": 1.89, "Zr–F": 2.01, "Cs–F": 2.97}, "neighbours": {"Cs1": "13 F at 2.97 to 3.63 Å [2 more F at 3.83 Å]", "Cs2": "14 F at 3.02 to 3.78 Å [2 more F at 4.29 to 4.32 Å]", "Cu1 and Cu3": "6 F (4 at 1.89 to 1.93 and 2 at 2.24 to 2.40 Å) [CuF₆ octahedron, uneven bonds, angles 86 to 95°]", "Cu2": "6 F (2 at 1.89, 2 at 1.98 and 2 at 2.22 Å) [CuF₆ octahedron, uneven bonds, angles 70 to 110°]", "Zr": "7 F at 2.01 to 2.31 Å [ZrF₇ pentagonal bipyramid]", "F1": "2 Cu at 1.89 Å (139° apart) and 1 Cs at 2.97 Å", "F2": "1 Zr at 2.01 Å, 1 Cu at 2.24 Å (Zr–F–Cu 126°) and 3 Cs (1 at 3.20 and 2 at 3.58 Å)", "F3": "2 Cu at 1.98 Å (127° apart) and 1 Zr at 2.31 Å", "F4": "1 Zr at 2.02 Å, 1 Cu at 2.40 Å (Zr–F–Cu 130°) and 3 Cs (1 at 3.05 and 2 at 3.56 Å)", "F5": "2 Cu at 1.90 and 1.92 Å (143° apart) and 2 Cs at 3.22 Å", "F6 and F8": "1 Zr at 2.04 to 2.09 Å, 1 Cu at 2.22 to 2.31 Å (Zr–F–Cu 110 to 140°) and 2 Cs at 3.02 to 3.41 Å", "F7": "2 Cu at 1.89 and 1.93 Å (137° apart) and 3 Cs (1 at 3.26, 1 at 3.78 and 1 at 3.83 Å)"}, "shortest_distances_of_other_pairs_Å": {"Cu–Zr": 3.53, "Cu–Cu": 3.54}, "lowest_mixture_of_other_formulas": [{"formula": "CsCu2F5", "space_group": "P2_1/c", "share_of_atoms": 0.444, "formation_energy_eV_per_atom": -2.166}, {"formula": "CsZrF5", "space_group": "Cmce", "share_of_atoms": 0.389, "formation_energy_eV_per_atom": -3.848, "structure_is_by_analogy": true}, {"formula": "CuF2", "space_group": "P2_1/c", "share_of_atoms": 0.167, "formation_energy_eV_per_atom": -1.833, "structure_is_from": "the Materials Project"}], "energy_above_that_mixture_meV_per_atom": 0}, "measured": ["Measured at 125 K: a = 7.798 Å, b = 7.212 Å, c = 10.351 Å and β = 93.97° (Reisinger et al., Chemistry of Materials, 2011; COD 4000810). The relaxed volume is 2.2% smaller. In the measured cell, the relaxed fractional coordinates put every atom within 0.04 Å of its measured place.", "The measured magnetic order is antiferromagnetic, at low temperature (quoted by Matan et al., arXiv:1905.01454, 2019).", "The measured Néel temperature is 23.5 K (quoted by Matan et al., arXiv:1905.01454, 2019).", "A real order can be non-collinear, or repeat over a longer distance than any of the few arrangements that are calculated.", "Measured: volume 16.13 Å³/atom (125 K, diffraction)."], "structure": {"cell": {"a": 7.797, "b": 7.09, "c": 10.307, "beta": 94.78}, "sites": [["Cs", "2e", 0.0143, 0.25, 0.6501], ["Cs", "2e", 0.5566, 0.25, 0.8754], ["Cu", "2a", 0, 0, 0], ["Cu", "2d", 0.5, 0, 0.5], ["Cu", "2e", 0.2184, 0.25, 0.272], ["Zr", "2e", 0.7029, 0.25, 0.2594], ["F", "2e", 0.0154, 0.25, 0.9381], ["F", "2e", 0.4621, 0.25, 0.1721], ["F", "2e", 0.5994, 0.25, 0.4633], ["F", "2e", 0.9394, 0.25, 0.355], ["F", "4f", 0.1407, 0.0518, 0.1577], ["F", "4f", 0.2318, 0.5718, 0.8833], ["F", "4f", 0.2973, 0.0568, 0.394], ["F", "4f", 0.3486, 0.0198, 0.6724]], "relaxed_in": "r²SCAN", "before_relaxation": {"source": "a measured one from the Crystallography Open Database", "space_group": "P2_1/m", "cell": {"a": 7.798, "b": 7.212, "c": 10.351, "beta": 93.97}, "sites": [["Cs", "2e", 0.0107, 0.25, 0.6494], ["Cs", "2e", 0.5528, 0.25, 0.8756], ["Cu", "2a", 0, 0, 0], ["Cu", "2d", 0.5, 0, 0.5], ["Cu", "2e", 0.2165, 0.25, 0.2721], ["Zr", "2e", 0.703, 0.25, 0.2599], ["F", "2e", 0.0159, 0.25, 0.9402], ["F", "2e", 0.4639, 0.25, 0.1749], ["F", "2e", 0.6017, 0.25, 0.4627], ["F", "2e", 0.9394, 0.25, 0.3524], ["F", "4f", 0.1403, 0.0517, 0.1568], ["F", "4f", 0.2313, 0.5739, 0.8831], ["F", "4f", 0.296, 0.0572, 0.3954], ["F", "4f", 0.3517, 0.0185, 0.6718]]}}, "notes_on_the_results": {"notes": ["Through their 6 F, Cu1 and Cu3 each share corners with 4 Cu (Cu–F–Cu 137 to 143°) and 2 Zr. Through its 6 F, Cu2 shares edges with 2 Zr, and corners with 4 Cu (Cu–F–Cu 127 to 137°). Through its 7 F, Zr shares edges with 2 Cu, and corners with 4 Cu. That count leaves out Cs.", "Another structure of this formula, a measured one (COD 4000811) in space group R-3m, lies 3 meV per atom above the crystal, which counts as a tie, and its volume is about 7% larger.", "The relaxed crystal is itself among the listed phases, one from the Materials Project, and the Materials Project or the COD lists a sample in its space group.", "The magnetic order is undecided, since the lowest states are too close to rank with confidence.", "The band gap is indirect, from Γ to the zone-boundary point k = (0.5, 0, −0.5). Both edges of the gap belong to the minority spin. The least direct gap within one spin lies at the zone-boundary point k = (0.5, 0, −0.5). Here k is in the reciprocal axes of the conventional cell.", "Without a U, the gap in r²SCAN of a compound with moments on an open d shell can be several times too narrow."]}, "run_times": {"relaxation_and_ground_state": ["The learned potential PET-MAD, first guess at the structure, which DFT may not use (36 atoms): 18 s on 4 vCPUs (Intel Xeon).", "r²SCAN single point, 38 runs (spin-polarised): from 11 s (36 atoms, 24 k-points, light settings) to 2.0 min (72 atoms, 12 k-points, light settings) on 16 vCPUs, summing to 28 min.", "r²SCAN single point (36 atoms, 24 k-points, light settings): 33 s on 4 vCPUs (Intel Xeon).", "r²SCAN relaxation, 3 runs (spin-polarised): from 40 s (36 atoms, 36 k-points, 6 steps) to 3.6 min (72 atoms, 16 k-points, 6 steps) on 16 vCPUs, summing to 4.9 min.", "r²SCAN single point with band energies, 2 runs (36 atoms, 72 k-points, spin-polarised): 79 s (bands at 97 k-points) and 3.2 min (bands at 41 k-points) on 16 vCPUs (AMD EPYC).", "Together these used 10 vCPU-hours."]}}